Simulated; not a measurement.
{"formula": "Cs3CdBr6", "space_group": "Cmc2_1", "property": "relaxed structure and formation energy", "method": {"name": "r²SCAN+rVV10", "program": "dft"}, "notes": ["A learned potential took the relaxation's first steps, and DFT finished it. No distortion of lower symmetry was looked for, except any that an order of spins or orbitals brings, so the crystal may be unstable against one.", "The hull is built from a list of measured and predicted phases of these elements, in the same method. Most of those were relaxed by a learned potential and then loosely by DFT, which in a few left the potential's cell as it was.", "The states at the Fermi level are averaged over about 0.1 eV.", "A label such as Cs1 counts that element's sites, in the structure's order.", "The formation energy is relative to bcc Cs, hcp Cd and solid Br₂.", "Our list of phases has no other structure of this formula, so none was compared."], "caution": "Some of these results are doubtful; see the notes after them.", "values": {"formation_energy_eV_per_atom": -1.492, "energy_above_hull_meV_per_atom": 95, "cohesive_energy_eV_per_atom": 2.75, "band_gap_eV": 0.0, "states_at_fermi_level_per_eV_per_atom": 0.05, "unenhanced_sommerfeld_coefficient_mJ_per_K2_per_mol_of_atoms": 0.11, "density_g_per_cm3": 3.77, "volume_Å3_per_atom": 43.66, "magnetic_order": "none", "dimensions_of_bonding": 3, "is_polar": true, "nearest_neighbours_Å": {"Cd–Br": 2.6, "Br–Br": 2.91, "Cs–Br": 3.4}, "neighbours": {"Cs1": "7 Br at 3.41 to 3.80 Å", "Cs2": "9 Br (6 at 3.40 to 3.83 and 3 at 4.45 to 4.63 Å) and 1 Cd at 4.21 Å [1 more Br at 5.39 Å]", "Cd": "5 Br (4 at 2.60 to 2.71 and 1 at 3.10 Å) [CdBr₅ trigonal bipyramid]", "Br1": "2 Cd at 2.71 and 3.10 Å and 3 Cs (2 at 3.40 and 1 at 3.41 Å)", "Br2": "1 Cd at 2.61 Å and 6 Cs (2 at 3.80, 2 at 4.45 and 2 at 4.57 Å)", "Br3": "1 Cd at 2.60 Å and 3 Cs (1 at 3.56, 1 at 3.80 and 1 at 3.83 Å)", "Br4": "2 Br at 2.91 Å (177° apart) and 4 Cs (2 at 3.62, 1 at 3.67 and 1 at 3.68 Å)"}, "lowest_mixture_of_other_formulas": [{"formula": "CsCdBr3", "space_group": "P6_3/mmc", "share_of_atoms": 0.5, "formation_energy_eV_per_atom": -1.498, "structure_is_from": "the Materials Project"}, {"formula": "CsBr", "space_group": "Pm-3m", "share_of_atoms": 0.3, "formation_energy_eV_per_atom": -2.06, "structure_is_from": "the Materials Project"}, {"formula": "CsBr3", "space_group": "Pnma", "share_of_atoms": 0.2, "formation_energy_eV_per_atom": -1.102, "structure_is_from": "the Materials Project"}], "energy_above_that_mixture_meV_per_atom": 95}, "structure": {"cell": {"a": 15.472, "b": 19.42, "c": 5.812}, "sites": [["Cs", "4a", 0, 0.1172, 0], ["Cs", "8b", 0.1801, 0.3863, 0.0408], ["Cd", "4a", 0, 0.2947, 0.5912], ["Br", "4a", 0, 0.2888, 0.1248], ["Br", "4a", 0, 0.4287, 0.6201], ["Br", "8b", 0.1472, 0.2314, 0.6409], ["Br", "8b", 0.1584, 0.0017, 0.2714]], "relaxed_in": "r²SCAN+rVV10", "before_relaxation": {"source": "a calculated one from the Alexandria database", "space_group": "Cmc2_1", "cell": {"a": 15.851, "b": 20.326, "c": 6}, "sites": [["Cs", "4a", 0, 0.1159, 0], ["Cs", "8b", 0.1809, 0.3775, 0.024], ["Cd", "4a", 0, 0.2896, 0.588], ["Br", "4a", 0, 0.2835, 0.1439], ["Br", "4a", 0, 0.4179, 0.6487], ["Br", "8b", 0.1427, 0.2261, 0.6689], ["Br", "8b", 0.1638, 0.001, 0.2635]]}}, "notes_on_the_results": {"notes": ["Through its 5 Br, Cd shares corners with 2 Cd (Cd–Br–Cd 175°). That count leaves out Cs.", "No lower state came from starting with parallel spins.", "In our runs, under 1% of the halogen-rich crystals that began from a measured structure were metals without moments. So the real crystal may distort, split its valences or take moments, and have a gap, though HSE06 seldom opened one in such a metal's own structure."], "on_the_method": {"known_error": "On compounds with a large volume per atom in our tests, it missed measured formation enthalpies by 0.06 eV per atom and volumes by 1.7% on average. Its competing phases and elements may have used any of our builds. Put on one zero, their energies agreed within 0.13 meV per atom in nine of ten, but about one magnetic run in fifty ended in another state."}}, "run_times": {"relaxation_and_ground_state": ["The learned potential PET-MAD, first guess at the structure, which DFT may not use (20 atoms): 8 s on 4 vCPUs (AMD EPYC).", "r²SCAN+rVV10 single point, 2 runs (20 atoms): 44 s (24 k-points, light settings) and 73 s (12 k-points, spin-polarised) on 4 vCPUs (Intel Xeon).", "r²SCAN+rVV10 single point, 2 runs (20 atoms, 24 k-points, spin-polarised, light settings): 18 to 23 s each on 16 vCPUs (Intel Xeon).", "r²SCAN+rVV10 relaxation, 2 runs (20 atoms): 22 s (40 k-points, 8 steps) and 34 s (120 k-points, 2 steps) on 16 vCPUs.", "r²SCAN+rVV10 single point with band energies (20 atoms, 64 k-points, bands at 72 k-points): 23 s on 16 vCPUs (AMD EPYC).", "Together these used 40 vCPU-minutes."]}}